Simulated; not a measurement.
{"formula": "Y4RuAu3", "space_group": "P4/mmm", "property": "plasma frequency and Fermi velocity", "method": {"name": "r²SCAN", "program": "The DFT code and BoltzTraP2 26.3.1", "known_error": "In our tests on 28 metals, its plasma frequencies missed the measured ones by 13% in the median and were mostly too high, most of all in the magnets Fe and FeSn, at 1.7 and 2.6 times the measured."}, "notes": ["BoltzTraP2 interpolated the bands from 784 irreducible k-points. The sums over the Fermi surface are at 300 K, without spin–orbit coupling. The plasma frequency is Drude's, unscreened. All electrons are taken to have one mean free path λ, which isn't calculated. Correlations that make electrons heavier are left out."], "values": {"plasma_frequency_eV": 4.84, "rms_fermi_velocity_1e5_m_per_s": 6.01, "resistivity_times_mean_free_path_1e-16_ohm_m2": 13.4, "lowest_plasma_frequency_eV": 4.7, "highest_plasma_frequency_eV": 4.9, "resistivity_times_mean_free_path_along_best_axis_1e-16_ohm_m2": 12.9, "resistivity_times_mean_free_path_along_worst_axis_1e-16_ohm_m2": 14.6}, "structure": {"cell": {"a": 3.52, "c": 14.285}, "sites": [["Y", "2g", 0, 0, 0.1149], ["Y", "2g", 0, 0, 0.3718], ["Ru", "1c", 0.5, 0.5, 0], ["Au", "1d", 0.5, 0.5, 0.5], ["Au", "2h", 0.5, 0.5, 0.2449]], "relaxed_in": "r²SCAN", "starting_structure": "a calculated one from the Alexandria database"}, "ground_state": {"method": "r²SCAN", "program": "dft", "energy_above_hull_meV_per_atom": 30, "magnetic_order": "none"}, "notes_on_the_results": {"notes": ["The plasma frequency is 4.90 eV in the ab plane and 4.70 along c, with a root mean square of 4.84. On their own k-mesh, these sums have 0.55 states per eV and atom at the Fermi level.", "The resistivity times λ is 12.9 × 10⁻¹⁶ Ω m² in the ab plane and 14.6 along c, with a harmonic mean of 13.4."]}, "run_times": {"this_property": ["r²SCAN single point with band energies, 2 runs (8 atoms, 256 k-points): 16 s (bands at 56 k-points) and 18 s (bands at 128 k-points) on 4 vCPUs (AMD EPYC).", "r²SCAN single point with band energies, 5 runs (8 atoms, 256 k-points): from 9 s (bands at 304 k-points) to 20 s (bands at 784 k-points) on 16 vCPUs (AMD EPYC), summing to 69 s.", "BoltzTraP2, band interpolation and Boltzmann transport, 4 runs (8 atoms, 6 bands): from 9 s (56 irreducible k-points) to 14 s (784 irreducible k-points) on 4 vCPUs, summing to 43 s.", "Together these used 24 vCPU-minutes."]}}